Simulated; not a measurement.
{"formula": "K3PaPu2S6", "space_group": "C2/m", "property": "electric field gradients and quadrupole couplings", "method": {"name": "r²SCAN+rVV10", "program": "dft", "known_error": "In our tests on 74 crystals, none a known magnet or with a U, 83 quadrupole couplings lay typically 10% from the measured ones, but small ones can be far off, and in four salts with nearly degenerate d orbitals Fe's Mössbauer splittings were mostly 1.6 to 3 times too large."}, "notes": ["The gradients are for atoms at rest. Vzz is the tensor's principal value of largest size. A coupling is the size of eQVzz/h, for the isotope's tabulated quadrupole moment Q (Stone, IAEA, INDC(NDS)-0833, 2021). A site's number counts its element's sites in the structure's order.", "Spin–orbit coupling is left out, which can move the gradients at and beside Pa and Pu. In our tests it moved some heavy elements' by next to nothing, and Bi's in Bi₂Se₃ by over half.", "The gradients are those of the magnetic state, whose order, uneven filling of the orbitals or slight distortion can give a site a gradient or an asymmetry that the structure's symmetry forbids. Where it makes a site's atoms differ, the largest is given. An NQR line leaves out the hyperfine field of that order, which would split it.", "The remaining notes are on the crystal's structure and ground state.", "Few compounds of Pa have been made, so a missing competing phase is likelier than usual.", "A partly filled 5f shell has several states in r²SCAN, and a calculation can end in one that is up to 0.1 eV per atom above the lowest, with another gap and another ranking of the magnetic orders.", "The ground state's moments on protactinium and plutonium are the spins alone, without the orbital moments that spin–orbit coupling brings. The real moments on protactinium and plutonium, and their order, may be quite different, or they may vanish.", "r²SCAN puts the filled 5f levels of protactinium and plutonium too high and the empty ones too low, which can close a gap, and then makes its magnetic order unreliable.", "r²SCAN+rVV10 can give a metal moments that are too large, or that the real one lacks, and can choose the wrong order."], "caution": "Some of these results are doubtful; see the notes after them.", "values": {"sites": {"K1": {"Vzz_1e21_V_per_m2": -1.64, "asymmetry": 0.11, "Vzz_axis": "at 43° to its shortest bond (to S)", "isotope": "39K", "quadrupole_coupling_size_MHz": 2.4, "highest_NQR_line_MHz": 1.2}, "K2": {"Vzz_1e21_V_per_m2": -1.56, "asymmetry": 0.02, "Vzz_axis": "at 40° to its shortest bond (to S)", "isotope": "39K", "quadrupole_coupling_size_MHz": 2.28, "highest_NQR_line_MHz": 1.14}, "Pa": {"Vzz_1e21_V_per_m2": null}, "Pu": {"Vzz_1e21_V_per_m2": null}, "S1": {"Vzz_1e21_V_per_m2": 0.48, "asymmetry": 0.96, "isotope": "33S", "quadrupole_coupling_size_MHz": 0.809, "highest_NQR_line_MHz": 0.462}, "S2": {"Vzz_1e21_V_per_m2": -0.56, "asymmetry": 0.31, "isotope": "33S", "quadrupole_coupling_size_MHz": 0.932, "highest_NQR_line_MHz": 0.473}}}, "structure": {"cell": {"a": 7.134, "b": 12.427, "c": 7.638, "beta": 108.31}, "sites": [["K", "2a", 0, 0, 0], ["K", "4g", 0, 0.3312, 0], ["Pa", "2d", 0, 0.5, 0.5], ["Pu", "4h", 0, 0.1665, 0.5], ["S", "4i", 0.2436, 0, 0.707], ["S", "8j", 0.2308, 0.338, 0.7078]], "relaxed_in": "r²SCAN+rVV10", "starting_structure": "a calculated one from the Alexandria database"}, "ground_state": {"method": "r²SCAN+rVV10", "program": "dft", "energy_above_hull_meV_per_atom": 6, "magnetic_order": "ferromagnetic", "kind_of_order_is_decided_in_this_method": false}, "notes_on_the_results": {"notes": ["In 10²¹ V/m², Vzz comes out as +9.32 (asymmetry 0.45) at Pa and +13.6 (asymmetry 0.80) at Pu. That isn't given as a value, since the f shell may be partly filled, and this calculation can't be relied on for which of its orbitals are filled.", "At S1 and S2, a coarser mesh of k-points may change the gradient by up to a quarter, or by 0.04 × 10²¹ V/m² where it is small.", "Where the asymmetry is near 1, Vzz's sign and axis say little.", "The remaining notes are on the crystal's structure and ground state.", "The magnetic order is undecided, since the lowest states are too close to rank with confidence."]}, "run_times": {"this_property": ["r²SCAN+rVV10 single point with electric field gradients, 2 runs (12 atoms, spin-polarised): 8.1 min (294 k-points) and 14 min (648 k-points) on 16 vCPUs."]}}